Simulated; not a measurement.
{"step": "cyclo[CCH(O)CHCHCH]* → cyclo[CCCH(O)CHCH]* + H*", "face": "Ru(10-15)", "about": "Part of a network of reactions for the thermal atomic layer deposition of Ru on itself. The slab was cut from the crystal at rev-vdW-DF2's lattice (a = 2.711, c = 4.276 Å), and is 7.2 Å thick, with its lowest 50% of atoms held. It has narrow (0001) terraces, between steps of both close-packed sorts. In rev-vdW-DF2's tests of this slab with Cl, CO and an adatom, a finer k-mesh than the energies' moved an energy of adsorption by up to 0.01 eV (0.6%), a wider cell (where the site was the same) by 0.01 eV (0.6%), and more held layers by 0.13 eV (7.0%), where the percentages are of those energies' mean size.", "method": "Plane-wave PAW DFT in our DFT code. rev-vdW-DF2 made the structures and vibrations, from starts that learned potentials proposed, and r²SCAN+rVV10, optB88-vdW and RPBE are single points on those structures. optB88-vdW is close kin to rev-vdW-DF2, so their agreement shows little, and RPBE has no dispersion, so it binds large fragments too weakly. A star marks what is adsorbed. Each fragment is alone in its cell on a clean face, where a film that grows is crowded and rough. Energies are electronic, with no zero-point energy unless they say so. The slab is Ru80, with its lowest 40 atoms held, in a cell of 1.35 nm² by 22.5 Å, with a dipole correction. Its k-mesh is 2×2 shifted for structures and 3×3 for energies, which are extrapolated from a Gaussian smearing of 0.2 eV. Each energy had a search for lower electronic states. rev-vdW-DF2's also tested for a magnet, and the other methods have spin only where it found one. Wavenumbers are with the slab held still, so by the reduced mass the stretch of a bond to one of its atoms is too low, by up to about half where that atom is much the lighter. Reactants and products are each at their lowest found, and apart, from runs that aren't among those timed here. Atoms count as bonded within 1.22 times the sum of their covalent radii plus 0.1 Å, and hollows of different stacking aren't told apart.", "search": "The learned potential PET-MAD began 18 scans and 40 guesses with the bonds half made, and refined the lowest, which it also tried at 24 other places. Another learned potential climbed from 32 copies of the lowest tops. DFT tried 2 of the lowest paths, and a lower one may exist. Moves between sites and conformers are taken to be faster than the step. One calculator jumped between all these structures, which is the likely cause of any warning on its trajectory's energy.", "known_errors": ["Against 15 barriers of small molecules on Ru, Rh, Ir and NiAl, derived from measurements (three are those of functionals that match molecular beams, one of them RPBE), the mean absolute error was 0.41 eV (46% of the mean size) in rev-vdW-DF2, 0.50 (55%) in r²SCAN+rVV10, 0.35 (39%) in optB88-vdW and 0.16 (18%) in RPBE. On average rev-vdW-DF2 put the 7 from the gas 0.56 eV (77%) too low, the 5 splittings on the surface 0.29 eV (31%) too low and the 3 recombinations 0.28 eV (22%) too high. In rev-vdW-DF2, 29 differences between them of over 0.2 eV (0.87 on average) were 58% off, and 86% had the right sign. So rev-vdW-DF2 missed our pass mark (0.2 eV and 25%, with differences under 50% off and 85% right in sign). RPBE met it. Trends between faces are barely tested. No measured case had a halogen, a precursor or a large ligand, or was on Mo or a silicide.", "A random 162 steps were searched again on PET-MAD alone, about three times as hard and from another seed. In rev-vdW-DF2 its top was over 0.1 eV lower (about 14% of a typical barrier) in 24, and that much higher in 11. Only 10 of the lower ones were converged saddles that lead to the products, and those were at most 0.5 eV lower.", "As a test of the program alone, VASP made r²SCAN+rVV10 single points on the same structures for 1099 steps of smaller fragments without spin. Its barriers differed from our DFT code's by a mean 0.004 eV (0.6% of their mean size), and by at most 0.03."], "outcome": "The top is a saddle that was converged on DFT's forces, with a negative curvature along its mode. DFT relaxations from its two sides gave the structures before and after it. Those could stop at 0.05 eV/Å, so either may be a shelf and no true minimum.", "top_above_the_reactants_eV": {"rev-vdW-DF2": 0.54, "r²SCAN+rVV10": 0.53, "optB88-vdW": 0.62, "RPBE": 0.49, "range": "0.13 eV, 24% of their mean size (0.09 eV without RPBE)"}, "reaction_energy_eV": {"rev-vdW-DF2": -0.15, "r²SCAN+rVV10": -0.2, "optB88-vdW": -0.08, "RPBE": -0.2, "range": "0.12 eV, 76% of their mean size (0.12 eV without RPBE)", "signs": "agree"}, "rates": {"about": "By transition-state theory, at kT/h over the highest in free energy of the top and the two sides, with no tunnelling, diffusion or count of equivalent paths. Where two fragments meet, a constant is per site, and is to be multiplied by both coverages. The adsorbate's atoms vibrate harmonically on a rigid slab, with imaginary modes and those under 50 cm⁻¹ raised to that, which understates the entropy of what is loosely bound.", "°C": [200, 300, 400], "forward": {"rev-vdW-DF2_zero_point_change_to_the_top_eV": -0.16, "rev-vdW-DF2_prefactor_over_the_top_at_300_°C_per_s": "1.2e+13", "log10_rate_constant_per_s": {"rev-vdW-DF2": [9.0, 9.8, 10.3], "r²SCAN+rVV10": [9.0, 9.8, 10.4], "optB88-vdW": [8.1, 9.1, 9.7], "RPBE": [9.5, 10.2, 10.7], "range": [1.4, 1.1, 1.0], "range_without_RPBE": [0.9, 0.7, 0.7]}}, "backward": {"rev-vdW-DF2_zero_point_change_to_the_top_eV": -0.01, "rev-vdW-DF2_prefactor_over_the_top_at_300_°C_per_s": "7.5e+12", "log10_rate_constant_per_s": {"rev-vdW-DF2": [5.7, 7.0, 7.9], "r²SCAN+rVV10": [5.1, 6.5, 7.5], "optB88-vdW": [5.6, 6.9, 7.8], "RPBE": [5.7, 7.0, 7.9], "range": [0.6, 0.5, 0.4], "range_without_RPBE": [0.6, 0.5, 0.4]}}}, "in_rev-vdW-DF2": {"apart": {"cyclo[CCH(O)CHCHCH]*": "O to 2 Ru; C to 2 Ru; C to 1 Ru (×3)", "H*": "H to 2 Ru", "cyclo[CCCH(O)CHCH]*": "O to 2 Ru; C to 2 Ru (×2); C to 1 Ru (×2)"}, "along_the_path": {"before": {"eV_against_the_top_on_the_structures_mesh": -0.43, "parting_C5–H6_Å": 1.12, "bonded": "O to 2 Ru; C to 2 Ru (×2); C to 1 Ru (×2)"}, "top": {"eV_against_the_top_on_the_structures_mesh": 0.0, "parting_C5–H6_Å": 1.6, "bonded": "O to 2 Ru; C to 2 Ru (×2); H to 1 Ru; C to 1 Ru (×2)"}, "after": {"eV_against_the_top_on_the_structures_mesh": -0.64, "parting_C5–H6_Å": 2.97, "bonded": "O to 2 Ru; C to 2 Ru (×2); H to 3 Ru; C to 1 Ru (×2)"}}, "at_the_top": {"bonds_to_the_slab_Å": {"O1–Ru(s)": [2.02, 2.25], "C4–Ru(s)": [2.0, 2.25], "C5–Ru(s)": [2.11, 2.16], "H6–Ru(s)": [1.68], "C7–Ru(s)": [2.3], "C9–Ru(s)": [2.13]}, "own_bonds_Å": {"O1–C2": 1.44, "C2–C4": 1.5, "C4–C5": 1.42, "C5–C7": 1.49, "C2–C9": 1.54, "C7–C9": 1.46}, "bader_charge_e": -1.22, "bader_charges_e": {"O1": -0.96, "C2": 0.48, "C4": -0.27, "C5": -0.26, "C7": -0.14, "C9": -0.15}, "work_function_eV": {"clean": 4.87, "with_it": 4.53}, "d_band_centre_of_the_bonded_atoms_when_clean_eV": -1.46, "largest_move_of_a_slab_atom_Å": 0.16, "wavenumbers_cm-1": "839i 144 197 261 315 329 361 409 421 486 549 592 706 719 757 869 885 943 980 1001 1048 1153 1220 1227 1244 1267 1784 2870 2972 3047", "structure_Å": "O1 0.00 0.00 0.77; C2 -0.29 -1.25 1.42; H3 -0.80 -0.99 2.37; C4 -1.19 -2.08 0.55; C5 -0.77 -3.45 0.54; H6 -1.83 -4.57 0.97; C7 0.52 -3.54 1.27; H8 0.84 -4.44 1.82; C9 0.89 -2.19 1.69; H10 1.52 -2.03 2.57; Ru(s) -0.56 0.02 -1.41; Ru(s) 1.78 0.22 -0.16; Ru(s) -0.29 -2.70 -1.43; Ru(s) -2.68 -1.62 -0.70; Ru(s) -2.28 -4.35 -0.63; Ru(s) 2.04 -2.47 -0.09"}}, "run_times": ["a search for a fragment's poses with the learned potential PET-MAD (90 atoms): 674 s on 16 vCPUs (AMD EPYC).", "a search for a step's saddles with the learned potential PET-MAD (90 atoms): 2,355 s on 16 vCPUs (Intel Xeon).", "rev-vdW-DF2 search for a saddle and its ends in our DFT code, with the learned potential PET-MAD choosing the steps (90 atoms): 699 s on 16 vCPUs (AMD EPYC).", "rev-vdW-DF2 relaxation of a slab in our DFT code (80 atoms): 45 s on 16 vCPUs (AMD EPYC).", "rev-vdW-DF2 single point on a slab in our DFT code, with a search for lower electronic states, 3 runs (80 to 90 atoms): 29 to 757 s each on 16 vCPUs (AMD EPYC).", "r²SCAN+rVV10 single point on a slab in our DFT code, with a search for lower electronic states, 2 runs (80 to 90 atoms): 156 to 267 s each on 16 vCPUs (AMD EPYC).", "optB88-vdW single point on a slab in our DFT code, with a search for lower electronic states, 2 runs (80 to 90 atoms): 54 to 191 s each on 16 vCPUs (AMD EPYC, Intel Xeon).", "RPBE single point on a slab in our DFT code, with a search for lower electronic states, 2 runs (80 to 90 atoms): 37 to 84 s each on 16 vCPUs (AMD EPYC, Intel Xeon).", "searches for saddles and their ends with a learned potential, and not DFT (90 atoms): 20 s on one shared H100.", "rev-vdW-DF2 force constants of an adsorbate by finite differences in our DFT code, 2 runs (90 atoms): 656 to 674 s each on 16 vCPUs (AMD EPYC)."]}